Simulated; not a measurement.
{"material": "Hf₂Ni on diamond(001)", "family": "contacts to diamond", "design": {"semiconductor": "diamond", "face": "(001)", "contact": "Hf2Ni", "termination": null}, "name": "Hf₂Ni on diamond(001)", "semiconductor": "diamond", "semiconductor_face": "(001)", "contact": "Hf2Ni", "contact_structure": "relaxed from COD 1524523", "contact_space_group": "I4/mcm", "spin": "none, so any magnetic order is left out", "terminating_element": null, "segregated_element": null, "method": "Periodic cells of alternating semiconductor and contact, each with two interfaces and its own orientation of the contact, which takes the strain. The learned potential PET-MAD chose each cell's endings and arrangement. Our DFT code then relaxed all but the semiconductor's middle in r²SCAN (PAW, 480 eV). A barrier joins r²SCAN's Fermi level to the bulk's HSE06 band edges through the electrostatic potential in that middle, with spin–orbit coupling in the valence edge. It and the interface energy are means of the cell's two interfaces. The interface energy is against the bulk semiconductor and the strained contact, whose strain energy is the learned potential's, at the chemical potentials given, which are in the middle of any range that is left free, and against the pure element for any added atoms. That with no reservoir has each cell at the potentials that favour it least, of those that the two crystals allow. A relaxation has settled once its forces are under 0.12 eV/Å and the next step promises under 0.03 eV, or once they are under 0.35 eV/Å and two steps have gained under 0.03 eV.", "check_against_measurements": {"summary": "This method failed its comparison with measurements on such contacts. Against published hole barriers of 38 contacts on bare or terminated diamond, it was 0.62 eV off (root mean square), and 0.31 eV too high on average. The difference between two contacts or terminations was 0.66 eV off, which ties with the 0.67 eV of predicting none. Compounds and interface energies are unchecked. That comparison came before terminated faces were made to keep their order, and a rerun of most of those cases was no better. The calculated gap is 5.30 eV, against a measured 5.47 (as quoted by Baumann and Nemanich, Journal of Applied Physics 83, 2072, 1998). So these values are this method's, and aren't known to be a real contact's.", "properties": {}}, "notes": ["with one cell, the barrier is that of the arrangement found, and another search could give a different one", "every interface is clean and at 0 K; the search lets the outer 3 to 4 Å of each crystal mix, which for a reactive metal can take up most or all of the contact, as that may be only 11 Å thick", "the search is short and can miss the lowest arrangement, and the barriers have no image lowering or band bending", "the k-mesh is shifted to leave out the zone's centre, so states at a band's very edge aren't sampled; a negative barrier means that the Fermi level lies in the band, and its size is rough", "VASP supplied the band edges' small steps from the k-mesh to the true extrema, and the spin–orbit shift"], "electron_barrier_eV": 4.24, "hole_barrier_eV": 1.06, "hse06_band_gap_eV": 5.3, "interface_energy_J_per_m2": 2.67, "interface_energy_with_no_reservoir_J_per_m2": 2.67, "values_are": "means over the cells", "cells_without_a_result": 0, "barrier_standard_error_eV": 0.14, "barrier_standard_error_is": "from the 0.14 eV by which such a contact's cells usually scatter", "chemical_potentials_against_the_elements_eV": {"C": 0.0, "Hf": -0.24, "Ni": -0.48}, "cells": [{"contact_face": "(310)", "contact_strains_percent": [-0.1, -3.8], "area_angstrom2": 50.7, "formula": "C174Hf24Ni12", "electron_barrier_eV": 4.24, "hole_barrier_eV": 1.06, "interface_energy_J_per_m2": 2.67, "k_mesh": [6, 4, 1], "largest_force_eV_per_angstrom": 0.32, "relaxation_settled": true, "thickest_mixed_layer_angstrom": 0.0, "contact_atoms": 36, "contact_atoms_over_3.6_angstrom_from_the_semiconductors": 22, "structure_from_the_learned_potential": {"lattice_angstrom": [[-5.035, 0.0, 0.0], [-2.518, -10.071, 0.0], [-1.306, 1.757, 32.018]], "species": ["Hf", "Hf", "Ni", "Ni", "Hf", "Hf", "Hf", "Hf", "Ni", "Ni", "Hf", "Hf", "C", "C", "C", "C", "C", "C", "C", "C", "C", "C", "C", "C", "C", "C", "C", "C", "C", "C", "C", "C", "C", "C", "C", "C", "C", "C", "C", "C", "C", "C", "C", "C", "C", "C", "C", "C", "C", "C", "C", "C", "C", "C", "C", "C", "C", "C", "C", "C", "C", "C", "C", "C", "C", "C", "C", "C", "C", "C", "C", "C", "C", "C", "C", "C", "C", "C", "C", "C", "C", "C", "C", "C", "C", "C", "C", "C", "C", "C", "C", "C", "C", "C", "C", "C", "C", "C", "C", "C", "C", "C", "C", "C", "C", "C", "C", "C", "C", "C", "C", "C", "C", "C", "C", "C", "C", "C", "C", "C", "C", "C", "C", "C", "C", "C", "C", "C", "C", "C", "C", "C", "C", "C", "C", "C", "C", "C", "C", "C", "C", "C", "C", "C", "C", "C", "C", "C", "C", "C", "C", "C", "C", "C", "C", "C", "C", "C", "C", "C", "C", "C", "C", "C", "C", "C", "C", "C", "C", "C", "C", "C", "C", "C", "C", "C", "C", "C", "C", "C", "C", "C", "C", "C", "C", "C", "Hf", "Hf", "Ni", "Ni", "Hf", "Hf", "Hf", "Hf", "Ni", "Ni", "Hf", "Hf", "Hf", "Hf", "Ni", "Ni", "Hf", "Hf", "Hf", "Hf", "Ni", "Ni", "Hf", "Hf"], "cartesian_positions_angstrom": [[-6.263, -7.46, -13.657], [-3.755, -0.692, -13.622], [-2.473, -3.113, -13.32], [-5.036, -3.113, -13.32], [-3.751, -5.53, -13.104], [-3.741, -8.813, -12.859], [-1.245, -1.264, -11.544], [-1.235, -4.747, -11.467], [-2.529, -7.058, -11.28], [-4.97, -7.097, -11.248], [-3.76, -2.855, -11.018], [-6.294, -9.501, -10.883], [-3.702, -8.662, -10.558], [-4.985, -1.29, -9.84], [-2.547, -1.259, -9.828], [-2.498, -5.866, -9.681], [-5.033, -5.889, -9.668], [-5.026, -4.244, -9.655], [-2.505, -4.238, -9.658], [-1.242, -1.275, -8.999], [-3.319, -8.755, -9.0], [-3.774, -1.283, -8.951], [-3.757, -6.184, -8.87], [-6.669, -8.785, -8.849], [-3.767, -3.89, -8.84], [-6.293, -6.197, -8.836], [-1.25, -3.893, -8.842], [-3.729, -10.05, -8.122], [-3.72, -7.512, -8.089], [-1.255, -2.563, -8.063], [-6.327, -7.528, -8.052], [-6.339, -10.042, -8.021], [-3.776, -2.559, -8.012], [-3.765, -5.051, -7.861], [-6.293, -5.046, -7.853], [-5.024, -10.034, -7.209], [-5.025, -7.559, -7.189], [-2.513, -2.535, -7.146], [-5.039, -2.531, -7.136], [-0.019, -0.029, -7.131], [-2.517, -7.518, -7.109], [-5.03, -5.036, -7.023], [-2.513, -5.04, -7.01], [-5.035, -8.805, -6.286], [-2.517, -1.25, -6.289], [-2.522, -8.815, -6.241], [-5.041, -1.266, -6.24], [-5.024, -6.312, -6.208], [-2.511, -3.764, -6.191], [-2.522, -6.31, -6.179], [-5.039, -3.763, -6.19], [-6.288, -8.813, -5.361], [-1.269, -1.257, -5.364], [-3.769, -1.258, -5.362], [-3.786, -8.82, -5.364], [-6.289, -6.314, -5.322], [-3.776, -6.315, -5.307], [-1.258, -3.762, -5.308], [-3.777, -3.762, -5.319], [-6.293, -10.074, -4.465], [-1.261, -0.004, -4.461], [-6.291, -7.561, -4.447], [-3.781, -5.035, -4.442], [-3.775, -2.512, -4.447], [-1.263, -2.504, -4.445], [-3.777, -7.573, -4.446], [-6.29, -5.04, -4.442], [-5.036, -10.071, -3.561], [-5.036, -7.553, -3.561], [-5.036, -5.036, -3.561], [-2.518, -10.071, -3.561], [-2.518, -7.553, -3.561], [-2.518, -5.036, -3.561], [-2.518, -2.518, -3.561], [-5.036, -2.518, -3.561], [-5.036, -8.812, -2.67], [-5.036, -6.294, -2.67], [-5.036, -3.777, -2.67], [-2.518, -8.812, -2.67], [-2.518, -6.294, -2.67], [-2.518, -3.777, -2.67], [-2.518, -1.259, -2.67], [-5.036, -1.259, -2.67], [-1.259, -1.259, -1.78], [-3.777, -8.812, -1.78], [-3.777, -6.294, -1.78], [-3.777, -1.259, -1.78], [-6.294, -8.812, -1.78], [-6.294, -6.294, -1.78], [-1.259, -3.777, -1.78], [-3.777, -3.777, -1.78], [-3.777, -10.071, -0.89], [-3.777, -7.553, -0.89], [-3.777, -5.036, -0.89], [-3.777, 0.0, -0.89], [-6.294, -7.553, -0.89], [-6.294, -5.036, -0.89], [-1.259, -2.518, -0.89], [-3.777, -2.518, -0.89], [-5.036, -2.518, 0.0], [-2.518, -10.071, 0.0], [-2.518, -7.553, 0.0], [-2.518, -2.518, 0.0], [-5.036, -10.071, 0.0], [-5.036, -7.553, 0.0], [-5.036, -5.036, 0.0], [-2.518, -5.036, 0.0], [-5.036, -1.259, 0.89], [-2.518, -8.812, 0.89], [-2.518, -6.294, 0.89], [-2.518, -1.259, 0.89], [-5.036, -8.812, 0.89], [-5.036, -6.294, 0.89], [-5.036, -3.777, 0.89], [-2.518, -3.777, 0.89], [-3.777, -3.777, 1.78], [-3.777, -1.259, 1.78], [-6.294, -8.812, 1.78], [-1.259, -3.777, 1.78], [-1.259, -1.259, 1.78], [-3.777, -8.812, 1.78], [-3.777, -6.294, 1.78], [-6.294, -6.294, 1.78], [-3.777, -2.518, 2.67], [-6.294, -10.071, 2.67], [-6.294, -7.553, 2.67], [-1.259, -2.518, 2.67], [-3.777, -10.071, 2.67], [-3.777, -7.553, 2.67], [-3.777, -5.036, 2.67], [-1.259, -5.036, 2.67], [-2.518, -5.036, 3.561], [-2.518, -2.518, 3.561], [-5.036, -10.071, 3.561], [-5.036, -5.036, 3.561], [-5.036, -2.518, 3.561], [-2.518, -10.071, 3.561], [-2.518, -7.553, 3.561], [-5.036, -7.553, 3.561], [-2.511, -6.281, 4.428], [-5.036, -8.823, 4.43], [-2.518, -8.827, 4.431], [-5.043, -6.278, 4.435], [-2.517, -1.258, 4.46], [-2.525, -3.779, 4.464], [-5.046, -1.262, 4.466], [-5.043, -3.776, 4.474], [-3.771, -6.294, 5.287], [-6.294, -8.822, 5.308], [-3.78, -8.824, 5.305], [-6.302, -6.273, 5.332], [-3.774, -1.244, 5.344], [-3.776, -3.785, 5.36], [-1.271, -1.265, 5.385], [-1.274, -3.777, 5.384], [-6.297, -7.551, 6.141], [-3.78, -7.555, 6.131], [-3.772, -5.089, 6.218], [-3.77, -2.485, 6.225], [-6.298, -10.056, 6.251], [-3.787, -10.058, 6.254], [-1.272, -5.015, 6.299], [-1.26, -2.548, 6.311], [-5.038, -7.549, 6.974], [-2.525, -7.535, 6.976], [-2.526, -10.032, 7.124], [-4.989, -2.55, 7.134], [-5.003, -5.057, 7.157], [-5.046, -10.037, 7.174], [-2.573, -5.076, 7.202], [-2.568, -2.533, 7.206], [-4.65, -3.807, 7.962], [-5.03, -6.388, 7.945], [-2.524, -8.699, 7.951], [-5.043, -8.706, 7.956], [-2.532, -6.404, 7.986], [-5.034, -1.239, 8.062], [-2.964, -3.82, 8.106], [-2.531, -1.253, 8.11], [-6.301, -8.343, 8.766], [-3.787, -8.355, 8.768], [-6.288, -6.702, 8.776], [-3.794, -6.73, 8.792], [-1.228, -1.266, 8.938], [-3.824, -1.235, 8.951], [-2.586, -3.931, 9.663], [-5.04, -3.086, 9.99], [-2.531, -9.741, 10.131], [-6.353, -5.491, 10.354], [-3.764, -5.533, 10.39], [-5.054, -7.846, 10.58], [-2.529, -1.258, 10.656], [-2.549, -3.781, 11.965], [-2.539, -7.062, 12.208], [-3.82, -9.476, 12.432], [-6.291, -9.478, 12.433], [-5.057, -1.826, 12.731], [-5.061, -5.132, 12.768], [-5.06, -7.743, 14.189], [-2.541, -1.062, 14.23], [-3.79, -3.419, 14.504], [-1.285, -3.418, 14.505], [-2.539, -5.77, 14.816], [-2.541, -9.136, 14.888], [-5.057, -1.698, 16.25], [-5.056, -5.06, 16.303], [-6.306, -7.411, 16.623], [-3.801, -7.41, 16.624], [-5.06, -9.771, 16.897], [-2.538, -3.09, 16.944]]}, "structure_relaxed_in_r2scan": {"lattice_angstrom": [[-5.035, 0.0, 0.0], [-2.518, -10.071, 0.0], [-1.344, 1.774, 32.044]], "species": ["Hf", "Hf", "Ni", "Ni", "Hf", "Hf", "Hf", "Hf", "Ni", "Ni", "Hf", "Hf", "C", "C", "C", "C", "C", "C", "C", "C", "C", "C", "C", "C", "C", "C", "C", "C", "C", "C", "C", "C", "C", "C", "C", "C", "C", "C", "C", "C", "C", "C", "C", "C", "C", "C", "C", "C", "C", "C", "C", "C", "C", "C", "C", "C", "C", "C", "C", "C", "C", "C", "C", "C", "C", "C", "C", "C", "C", "C", "C", "C", "C", "C", "C", "C", "C", "C", "C", "C", "C", "C", "C", "C", "C", "C", "C", "C", "C", "C", "C", "C", "C", "C", "C", "C", "C", "C", "C", "C", "C", "C", "C", "C", "C", "C", "C", "C", "C", "C", "C", "C", "C", "C", "C", "C", "C", "C", "C", "C", "C", "C", "C", "C", "C", "C", "C", "C", "C", "C", "C", "C", "C", "C", "C", "C", "C", "C", "C", "C", "C", "C", "C", "C", "C", "C", "C", "C", "C", "C", "C", "C", "C", "C", "C", "C", "C", "C", "C", "C", "C", "C", "C", "C", "C", "C", "C", "C", "C", "C", "C", "C", "C", "C", "C", "C", "C", "C", "C", "C", "C", "C", "C", "C", "C", "C", "Hf", "Hf", "Ni", "Ni", "Hf", "Hf", "Hf", "Hf", "Ni", "Ni", "Hf", "Hf", "Hf", "Hf", "Ni", "Ni", "Hf", "Hf", "Hf", "Hf", "Ni", "Ni", "Hf", "Hf"], "cartesian_positions_angstrom": [[-6.248, -7.432, -13.724], [-3.736, -0.692, -13.69], [-2.464, -3.088, -13.295], [-5.031, -3.09, -13.301], [-3.744, -5.475, -13.154], [-3.726, -8.765, -12.938], [-1.246, -1.197, -11.544], [-1.234, -4.736, -11.44], [-2.521, -7.032, -11.354], [-4.982, -7.085, -11.318], [-3.76, -2.8, -11.002], [-6.277, -9.407, -10.918], [-3.728, -8.686, -10.584], [-4.997, -1.31, -9.837], [-2.545, -1.272, -9.826], [-2.507, -5.882, -9.69], [-5.038, -5.912, -9.678], [-5.025, -4.234, -9.665], [-2.513, -4.226, -9.668], [-1.25, -1.265, -8.997], [-3.338, -8.77, -9.005], [-3.78, -1.279, -8.944], [-3.766, -6.192, -8.874], [-6.688, -8.783, -8.864], [-3.772, -3.89, -8.835], [-6.299, -6.205, -8.843], [-1.253, -3.872, -8.855], [-3.736, -10.054, -8.109], [-3.728, -7.524, -8.094], [-1.254, -2.547, -8.064], [-6.332, -7.53, -8.056], [-6.342, -10.048, -8.037], [-3.774, -2.55, -8.023], [-3.771, -5.049, -7.863], [-6.297, -5.035, -7.87], [-5.034, -10.043, -7.212], [-5.03, -7.573, -7.195], [-2.512, -2.525, -7.148], [-5.038, -2.534, -7.141], [-0.014, -0.032, -7.133], [-2.52, -7.514, -7.116], [-5.036, -5.041, -7.031], [-2.517, -5.035, -7.017], [-5.032, -8.815, -6.284], [-2.516, -1.25, -6.274], [-2.522, -8.813, -6.253], [-5.046, -1.27, -6.241], [-5.035, -6.32, -6.22], [-2.513, -3.758, -6.196], [-2.521, -6.306, -6.185], [-5.034, -3.768, -6.198], [-6.293, -8.816, -5.363], [-1.267, -1.263, -5.352], [-3.777, -1.264, -5.36], [-3.779, -8.81, -5.365], [-6.291, -6.312, -5.324], [-3.783, -6.313, -5.324], [-1.256, -3.769, -5.32], [-3.775, -3.771, -5.321], [-6.292, -10.077, -4.464], [-1.262, 0.003, -4.464], [-6.292, -7.562, -4.45], [-3.779, -5.044, -4.442], [-3.774, -2.519, -4.448], [-1.262, -2.519, -4.445], [-3.779, -7.563, -4.447], [-6.291, -5.039, -4.443], [-5.036, -10.071, -3.561], [-5.036, -7.553, -3.561], [-5.036, -5.036, -3.561], [-2.518, -10.071, -3.561], [-2.518, -7.553, -3.561], [-2.518, -5.036, -3.561], [-2.518, -2.518, -3.561], [-5.036, -2.518, -3.561], [-5.036, -8.812, -2.67], [-5.036, -6.294, -2.67], [-5.036, -3.777, -2.67], [-2.518, -8.812, -2.67], [-2.518, -6.294, -2.67], [-2.518, -3.777, -2.67], [-2.518, -1.259, -2.67], [-5.036, -1.259, -2.67], [-1.259, -1.259, -1.78], [-3.777, -8.812, -1.78], [-3.777, -6.294, -1.78], [-3.777, -1.259, -1.78], [-6.294, -8.812, -1.78], [-6.294, -6.294, -1.78], [-1.259, -3.777, -1.78], [-3.777, -3.777, -1.78], [-3.777, -10.071, -0.89], [-3.777, -7.553, -0.89], [-3.777, -5.036, -0.89], [-3.777, 0.0, -0.89], [-6.294, -7.553, -0.89], [-6.294, -5.036, -0.89], [-1.259, -2.518, -0.89], [-3.777, -2.518, -0.89], [-5.036, -2.518, 0.0], [-2.518, -10.071, 0.0], [-2.518, -7.553, 0.0], [-2.518, -2.518, 0.0], [-5.036, -10.071, 0.0], [-5.036, -7.553, 0.0], [-5.036, -5.036, 0.0], [-2.518, -5.036, 0.0], [-5.036, -1.259, 0.89], [-2.518, -8.812, 0.89], [-2.518, -6.294, 0.89], [-2.518, -1.259, 0.89], [-5.036, -8.812, 0.89], [-5.036, -6.294, 0.89], [-5.036, -3.777, 0.89], [-2.518, -3.777, 0.89], [-3.777, -3.777, 1.78], [-3.777, -1.259, 1.78], [-6.294, -8.812, 1.78], [-1.259, -3.777, 1.78], [-1.259, -1.259, 1.78], [-3.777, -8.812, 1.78], [-3.777, -6.294, 1.78], [-6.294, -6.294, 1.78], [-3.777, -2.518, 2.67], [-6.294, -10.071, 2.67], [-6.294, -7.553, 2.67], [-1.259, -2.518, 2.67], [-3.777, -10.071, 2.67], [-3.777, -7.553, 2.67], [-3.777, -5.036, 2.67], [-1.259, -5.036, 2.67], [-2.518, -5.036, 3.561], [-2.518, -2.518, 3.561], [-5.036, -10.071, 3.561], [-5.036, -5.036, 3.561], [-5.036, -2.518, 3.561], [-2.518, -10.071, 3.561], [-2.518, -7.553, 3.561], [-5.036, -7.553, 3.561], [-2.515, -6.282, 4.436], [-5.032, -8.824, 4.434], [-2.513, -8.824, 4.434], [-5.04, -6.279, 4.437], [-2.511, -1.258, 4.464], [-2.519, -3.778, 4.468], [-5.033, -1.261, 4.467], [-5.036, -3.778, 4.469], [-3.776, -6.293, 5.299], [-6.29, -8.821, 5.311], [-3.775, -8.83, 5.309], [-6.297, -6.272, 5.333], [-3.766, -1.257, 5.352], [-3.773, -3.786, 5.359], [-1.26, -1.278, 5.382], [-1.264, -3.779, 5.385], [-6.294, -7.55, 6.146], [-3.777, -7.559, 6.138], [-3.773, -5.084, 6.228], [-3.765, -2.497, 6.241], [-6.292, -10.06, 6.248], [-3.783, -10.069, 6.252], [-1.267, -5.015, 6.305], [-1.266, -2.555, 6.319], [-5.035, -7.553, 6.986], [-2.521, -7.542, 6.979], [-2.521, -10.042, 7.131], [-4.992, -2.546, 7.144], [-4.999, -5.067, 7.164], [-5.04, -10.046, 7.173], [-2.566, -5.07, 7.208], [-2.563, -2.545, 7.221], [-4.651, -3.812, 7.972], [-5.034, -6.386, 7.96], [-2.525, -8.703, 7.947], [-5.043, -8.721, 7.965], [-2.532, -6.4, 7.99], [-5.036, -1.244, 8.051], [-2.967, -3.826, 8.115], [-2.531, -1.259, 8.103], [-6.308, -8.361, 8.776], [-3.784, -8.367, 8.779], [-6.295, -6.682, 8.79], [-3.791, -6.712, 8.803], [-1.236, -1.252, 8.934], [-3.819, -1.215, 8.944], [-2.572, -3.908, 9.693], [-5.057, -3.188, 10.027], [-2.538, -9.796, 10.111], [-6.352, -5.509, 10.429], [-3.778, -5.562, 10.466], [-5.064, -7.859, 10.551], [-2.534, -1.327, 10.652], [-2.571, -3.83, 12.048], [-2.553, -7.121, 12.264], [-3.833, -9.508, 12.404], [-6.302, -9.507, 12.41], [-5.078, -1.833, 12.8], [-5.085, -5.165, 12.835], [-5.072, -7.819, 14.163], [-2.556, -1.056, 14.229], [-3.818, -3.416, 14.533], [-1.309, -3.415, 14.536], [-2.563, -5.809, 14.839], [-2.558, -9.139, 14.895], [-5.082, -1.685, 16.259], [-5.077, -5.015, 16.315], [-6.331, -7.408, 16.618], [-3.821, -7.407, 16.62], [-5.084, -9.767, 16.925], [-2.568, -3.006, 16.99]]}}], "run_times": ["structure search with the learned potential PET-MAD, 2 runs (195 to 210 atoms): 1,543 s each on 16 vCPUs (AMD EPYC).", "r²SCAN relaxation in our DFT code (210 atoms): 984 s on 16 vCPUs (Intel Xeon).", "r²SCAN single point in our DFT code (210 atoms): 1,298 s on 16 vCPUs (AMD EPYC)."]}